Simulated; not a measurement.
{"formula": "CuMg2InSe4", "space_group": "Cm", "property": "piezoelectric response", "method": {"name": "r²SCAN+rVV10, from the Berry phases and stresses of strained cells, the Born charges and the vibrations at Γ, at 0 K, with the response to a field in r²SCAN", "program": "dft", "known_error": "In our tests of r²SCAN on three crystals like wurtzite, d₃₃ was 2 to 20% from the measured one, and a soft crystal's coefficients, or those whose electrons' and atoms' parts largely cancel, can be much further off."}, "notes": ["The coefficients are the independent ones of one domain, in Voigt's notation, with x along a and y in the plane of a and b. e is for a held strain, and d for a free crystal.", "The remaining notes are on the crystal's structure and ground state.", "r²SCAN+rVV10 puts Cu's and Ag's filled d levels too high, so such a compound's gap is typically 0.6 to 1.1 eV too narrow, and can close."], "caution": "Some of these results are doubtful; see the notes after them.", "structure": {"cell": {"a": 15.263, "b": 4.158, "c": 7.186, "beta": 118.16}, "sites": [["Cu", "2a", 0, 0, 0], ["Mg", "2a", 0.247, 0, 0.587], ["Mg", "2a", 0.743, 0, 0.0988], ["In", "2a", 0.4896, 0, 0.5177], ["Se", "2a", 0.1809, 0, 0.194], ["Se", "2a", 0.4372, 0, 0.809], ["Se", "2a", 0.6842, 0, 0.6994], ["Se", "2a", 0.9367, 0, 0.2609]], "relaxed_in": "r²SCAN+rVV10", "starting_structure": "a calculated one, made by putting other elements into a structure from the Materials Project or the Crystallography Open Database and relaxing it with the learned potential PET-OMat"}, "values": {"largest_longitudinal_e_C_per_m2": null, "largest_longitudinal_d_pC_per_N": null, "largest_shear_d_pC_per_N": null, "size_of_hydrostatic_d_pC_per_N": null, "largest_longitudinal_g_mV_m_per_N": null, "largest_thickness_coupling_k2_percent": null, "largest_shear_thickness_coupling_k2_percent": null, "largest_clamped_film_e31f_C_per_m2": null, "largest_harvesting_figure_GPa": null, "e_C_per_m2": null, "d_pC_per_N": null}, "ground_state": {"method": "r²SCAN+rVV10", "program": "dft", "energy_above_hull_meV_per_atom": 45, "magnetic_order": "none"}, "notes_on_the_results": {"notes": ["The numbers that follow are only as calculated, and are too unsure to count as results. In r²SCAN+rVV10 the least direct gap is only 0.25 eV, under our limit of 0.3 eV, below which the response to a field may not be converged.", "Piezoelectric stress coefficients, with x along a and y in the plane of a and b: e₁₁ = 0.21, e₁₂ = −0.21, e₁₃ = 0.00, e₁₅ = 0.26, e₂₄ = −0.03, e₂₆ = −0.14, e₃₁ = 0.24, e₃₂ = −0.03, e₃₃ = −0.15 and e₃₅ = 0.12 C/m².", "Elastic constants, with the atoms free and no field: C₁₁ = 81.3, C₁₂ = 39.6, C₁₃ = 43.4, C₂₂ = 84.6, C₂₃ = 44.3, C₃₃ = 77.6, C₄₄ = 16.5, C₅₅ = 21.5, C₆₆ = 15.7, C₁₅ = 4.1, C₂₅ = −3.2, C₃₅ = −2.7 and C₄₆ = −1.3 GPa.", "The longitudinal e is largest in size along (x, y, z) = (0.87, 0.00, 0.49), at +0.46 C/m². Of that, −0.53 comes from the electrons with the atoms held, and +0.99 from the atoms' shifts.", "A plate's most nearly longitudinal thickness vibration has a coupling k² of up to 2.7%, with the plate's normal along (x, y, z) = (0.87, 0.00, 0.49). Along it, the static permittivity with the cell held is 9.8, and the stiffness against stretching is 87 GPa. A shear thickness vibration's k² is up to 4.3%, with the normal along (x, y, z) = (0.46, 0.00, 0.89). Its motion is along (x, y, z) = (0.85, 0.00, −0.53), with an e of 0.30 C/m² in size and a stiffness at zero field of 22.1 GPa. The static permittivity along that normal is 10.2.", "In a film that its substrate holds in the plane, the transverse coefficient e₃₁,f, which is the charge on its faces for a stretch in the plane, is up to 0.43 C/m² in size, with the film's normal along (x, y, z) = (0.87, 0.00, 0.50). With that normal, e₃₁,f is −0.43 C/m² for a stretch along (x, y, z) = (−0.50, 0.00, 0.87), against −0.40 for one across that. Of the −0.43, +0.50 comes from the electrons with the atoms held, and −0.93 from the atoms' shifts. The harvesting figure e₃₁,f²/ε is up to 2.0 GPa, with the normal along (x, y, z) = (0.87, 0.00, 0.50), where the film's relative permittivity is 10.1.", "In size, the largest longitudinal d is 9.0 pC/N, along (x, y, z) = (0.87, 0.00, 0.48). The largest voltage coefficient g of a plate with electrodes on its faces, which is d over the free crystal's permittivity, both along its normal, is 96.3 mV m/N, along (x, y, z) = (0.88, 0.00, 0.48). The largest shear coefficient of any cut is 13.3 pC/N in size, with the field along (x, y, z) = (0.47, 0.00, 0.88), and the shear in a plane that contains the field. The hydrostatic coefficient, which is the polarisation that an equal pressure on all sides gives, is 0.5 pC/N in size."]}, "run_times": {"this_property": ["r²SCAN+rVV10 finite-difference Γ-point phonons with their ground state (8 atoms, 192 k-points): 3.5 min on 16 vCPUs (AMD EPYC).", "r²SCAN DFPT permittivity and Born charges with their ground state (8 atoms, 192 k-points, 1,125-point k-mesh for the density and further k-points of its own for the field's response): 1.9 min on 16 vCPUs (AMD EPYC).", "r²SCAN+rVV10 single point with Berry-phase polarisation, 9 runs (8 atoms, 847 k-points): 77 s to 2.3 min each on 16 vCPUs (AMD EPYC), summing to 15 min.", "Together these used 5.6 vCPU-hours."]}}